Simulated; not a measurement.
{"fragment": "Al(CH2CHCH2)(CH3)", "formula": "AlC4H8", "face": "NiAl(100)", "about": "Part of a network of reactions for the thermal atomic layer deposition of NiAl on itself. The slab was cut from the crystal at rev-vdW-DF2's lattice (a = 2.881 Å), and is 8.6 Å thick, with its lowest 57% of atoms held and Al outermost. In rev-vdW-DF2 its surface energy is 26% above that of the lowest face that was tried, (110), at chemical potentials midway between those of the film's equilibria with its two neighbouring solids. In rev-vdW-DF2's tests of this slab with Cl, CO and an adatom, a finer k-mesh than the energies' moved an energy of adsorption by up to 0.02 eV (1.4%), a wider cell (where the site was the same) by 0.007 eV (0.4%), and more held layers by 0.03 eV (1.9%), where the percentages are of those energies' mean size.", "method": "Plane-wave PAW DFT. rev-vdW-DF2 made the structures and vibrations, from starts that learned potentials proposed, and r²SCAN+rVV10, optB88-vdW and RPBE are single points on those structures. optB88-vdW is close kin to rev-vdW-DF2, so their agreement shows little, and RPBE has no dispersion, so it binds large fragments too weakly. A star marks what is adsorbed. Each fragment is alone in its cell on a clean face, where a film that grows is crowded and rough. Energies are electronic, with no zero-point energy unless they say so. The slab is Al48Ni36, with its lowest 48 atoms held, in a cell of 1.00 nm² by 27.5 Å, with a dipole correction. Its k-mesh is 2×2 shifted for structures and 3×3 shifted for energies, which are extrapolated from a Gaussian smearing of 0.2 eV. Each energy had a search for lower electronic states. rev-vdW-DF2's also tested for a magnet, and the other methods have spin only where it found one. Free molecules and solids were relaxed in rev-vdW-DF2 too, in cells and meshes of their own, and each method has one cutoff for them and the slab. Atoms count as bonded within 1.22 times the sum of their covalent radii plus 0.1 Å, and hollows of different stacking aren't told apart. Wavenumbers are with the slab held still, so by the reduced mass the stretch of a bond to one of its atoms is too low, by up to about half where that atom is much the lighter.", "search": "The learned potential PET-MAD relaxed 112 starts, which were made by docking it at random sites. It then tried 96 changes to the lowest. Another learned potential relaxed 144 more starts. DFT relaxed 5 of the proposed structures.", "known_errors": ["Against 9 binding energies of H, O and small molecules on Ru, Rh and Ir, derived from measurements, the mean absolute error was 0.33 eV (29% of the mean size) in rev-vdW-DF2, 0.49 (43%) in r²SCAN+rVV10, 0.33 (29%) in optB88-vdW and 0.29 (25%) in RPBE. In rev-vdW-DF2, all of them were too strong. RPBE's error is mostly that of NH₃ and two alkanes, which it binds too weakly or not at all. In rev-vdW-DF2, 7 differences between them of over 0.2 eV (0.61 on average) were 25% off, and 100% had the right sign. So rev-vdW-DF2 missed our pass mark (0.2 eV and 25%, with differences under 50% off and 85% right in sign). Trends between faces are barely tested. No measured case had a halogen, a precursor or a large ligand, or was on Mo or a compound.", "In all 26 whole reactions that were checked against tabulated enthalpies (of metal halides, carbonyls and RuO₄), all four methods put the way from the gaseous precursor to the film too far uphill, by a mean 1.6 to 1.9 eV a molecule (47% to 57% of the mean size). Their spread doesn't show this error, and how it's shared among the steps is unknown.", "A random 75 early fragments were searched again, about three times as hard and from another seed. In rev-vdW-DF2 that found a state over 0.1 eV lower (3% of a mean formation energy) in 6 of them, by at most 0.8 eV. The larger ones among them had had about 50 to 65 starts on PET-MAD, where later ones have 112."], "first_starts_that_became_something_else_on_PET-MAD": {"Al(CH3)* + CH2CHCH2*": 10, "Al(CH2CHCH2)* + CH3*": 9}, "formation_energy_eV": {"reaction": "Al(solid) + 4 CH4(g) → Al(CH2CHCH2)(CH3)* + 4 H2(g)", "rev-vdW-DF2": 1.86, "r²SCAN+rVV10": 2.28, "optB88-vdW": 1.6, "RPBE": 3.08, "range": "1.48 eV, 67% of their mean size (0.68 eV without RPBE)", "signs": "agree"}, "in_rev-vdW-DF2": {"bonded": "Al to 2 Al; C to 1 Al (×2)", "bonds_to_the_slab_Å": {"Al1–Al(s)": [2.71, 2.71], "C2–Al(s)": [2.02], "C7–Al(s)": [2.02]}, "own_bonds_Å": {"Al1–C5": 2.03, "C2–C5": 1.53, "C5–C7": 1.53, "Al1–C10": 1.98}, "bader_charge_e": -1.11, "bader_charges_e": {"Al1": 1.62, "C2": -0.64, "C5": -0.56, "C7": -0.64, "C10": -0.71}, "work_function_eV": {"clean": 4.22, "with_it": 4.45}, "largest_move_of_a_slab_atom_Å": 0.19, "poses_and_their_eV_above_it_on_the_structures_mesh": [["Al to 2 Al; C to 1 Al (×2)", 0.0], ["Al to 3 Al; C to 1 Al (×3)", 0.07], ["Al to 2 Al; C to 1 Al (×2)", 0.24]], "structure_Å": "Al1 0.00 0.00 2.35; C2 -2.93 0.43 2.20; H3 -3.83 1.04 2.46; H4 -3.08 -0.57 2.64; C5 -1.66 1.11 2.73; H6 -1.68 1.12 3.84; C7 -1.53 2.53 2.20; H8 -0.66 3.06 2.64; H9 -2.43 3.13 2.46; C10 1.11 -0.73 3.81; H11 0.51 -1.38 4.47; H12 1.96 -1.32 3.44; H13 1.51 0.09 4.44; Al(s) -0.55 -1.34 0.06; Al(s) 1.03 1.02 0.06; Al(s) -3.00 0.27 0.18; Al(s) -1.40 2.67 0.18"}, "doubts": ["Some of these results are doubtful; see the notes after them."], "notes_on_the_results": {"doubts": ["In DFT 1 of its 5 starts didn't stay whole, and the lowest of those became Al(CH3)* + CH2CHCH2*, so this minimum may be a high and short-lived one, whose energy is no guide to how strongly the face binds it."]}, "run_times": ["a search for a fragment's poses with the learned potential PET-MAD (97 atoms): 927 s on 16 vCPUs (AMD EPYC).", "relaxations with a learned potential, and not DFT (97 atoms): 17 s on one shared H100.", "rev-vdW-DF2 relaxation of a slab, 6 runs (84 to 97 atoms): 53 to 412 s each on 16 vCPUs (AMD EPYC, Intel Xeon).", "rev-vdW-DF2 single point on a slab, with a search for lower electronic states, 4 runs (84 to 97 atoms): 37 to 622 s each on 16 vCPUs (AMD EPYC, Intel Xeon).", "r²SCAN+rVV10 single point on a slab, with a search for lower electronic states, 2 runs (84 to 97 atoms): 130 to 195 s each on 16 vCPUs (AMD EPYC).", "optB88-vdW single point on a slab, with a search for lower electronic states, 2 runs (84 to 97 atoms): 73 to 109 s each on 16 vCPUs (Intel Xeon).", "RPBE single point on a slab, with a search for lower electronic states, 2 runs (84 to 97 atoms): 44 to 52 s each on 16 vCPUs (Intel Xeon).", "rev-vdW-DF2 force constants of an adsorbate by finite differences in the DFT code, 3 runs (97 atoms): 419 to 650 s each on 16 vCPUs (AMD EPYC, Intel Xeon)."]}